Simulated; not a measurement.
{"formula": "ZrPtP", "space_group": "P-6m2", "property": "orbital make-up of the electronic states", "method": {"name": "r²SCAN, with Löwdin's projections of the states", "program": "our DFT code", "known_error": "In our tests on 61 crystals, our DFT code and VASP agreed within 0.05 eV on a centre and 1 point on a share nine times in ten, but another choice of orbitals often changes a share by 10 to 60% of itself, and typically moves a centre by 0.1 eV, or by 0.3 for an early metal's d and 0.7 for a metal's p."}, "notes": ["Our DFT code projects the states on free atoms' orbitals, made orthogonal by Löwdin's method, and our own script averages over energy, so counts and shares are approximate.", "A shell's centre is the mean energy of the middle 80% of its filled states, over all its element's atoms, and its marks are the means around their 10% and 90% points. Its count includes its share of the bonds, so a formally empty shell has one too.", "Energies are from the Fermi level, and states are counted down to −12 eV, or −17 for Zr 4d and P 3p. A shell may have gaps between its marks, so its centre is a mean and needn't be a level. Weight in a distant band can pull a mark far out, and the centre too.", "Densities of states are of both spins, and are converged to about 5%, except beside narrow peaks and in dips. Those at the Fermi level are averaged over about 0.1 eV, so beside a steep edge they take in its tail.", "The rest of the states lies in shells that aren't named, such as most elements' outer s, or in no orbital, as between the atoms. Most metals' empty p shells aren't projected on, so their neighbours' counts and shares take in part of that weight.", "These states are calculated without spin–orbit coupling, which would split Pt 5d."], "values": {"filled_shells": {"Zr 4d": {"electrons_per_atom": 3.1, "centre_eV": -2.87, "lower_mark_eV": -7.7, "upper_mark_eV": -0.3}, "Pt 5d": {"electrons_per_atom": 8.7, "centre_eV": -4.75, "lower_mark_eV": -6.9, "upper_mark_eV": -2.3}, "P 3p": {"electrons_per_atom": 3.8, "centre_eV": -5.03, "lower_mark_eV": -7.7, "upper_mark_eV": -1.6}}, "states_at_the_fermi_level_per_eV_per_atom": 0.57, "mean_states_per_eV_per_atom_in_ranges_from_the_fermi_level": {"−1.5 to 0 eV": 0.44, "−0.3 to 0 eV": 0.46, "0 to 0.3 eV": 0.58, "0 to 1.5 eV": 0.29}, "shares_at_the_fermi_level_percent": {"Zr 4d": 72, "Pt 5d": 13, "P 3p": 5, "the rest": 11}, "states_at_the_fermi_level_per_eV_per_atom_of_its_element": {"Zr 4d": 1.23, "Pt 5d": 0.22, "P 3p": 0.084}}, "structure": {"cell": {"a": 4.006, "c": 3.672}, "sites": [["Zr", "1a", 0, 0, 0], ["Pt", "1d", "1/3", "2/3", 0.5], ["P", "1f", "2/3", "1/3", 0.5]], "relaxed_in": "r²SCAN", "starting_structure": "a calculated one from the Alexandria database"}, "ground_state": {"method": "r²SCAN", "program": "our DFT code", "energy_above_hull_meV_per_atom": 61, "magnetic_order": "none"}, "notes_on_the_results": {"notes": ["Within 1.5 eV of the Fermi level the density of states, per eV and atom and averaged over about 0.1 eV, is highest (0.65) at the upper end of that range. Within 1.5 eV of the Fermi level it is lowest (0.054) at +0.95 eV."]}, "run_times": {"this_property": ["Our DFT code, r²SCAN single point with density of states (3 atoms, 10×10×10 k-mesh, 6,498-point k-mesh for the density of states): 12 s on 4 vCPUs (AMD EPYC)."]}}